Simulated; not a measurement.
{"formula": "ScFeRh14", "space_group": "P4/mmm", "property": "electric field gradients and quadrupole couplings", "method": {"name": "r²SCAN", "program": "dft", "known_error": "In our tests on 74 crystals, none a known magnet or with a U, 83 quadrupole couplings lay typically 10% from the measured ones, but small ones can be far off, and in four salts with nearly degenerate d orbitals Fe's Mössbauer splittings were mostly 1.6 to 3 times too large."}, "notes": ["The gradients are for atoms at rest. Vzz is the tensor's principal value of largest size. A coupling is the size of eQVzz/h, for the isotope's tabulated quadrupole moment Q (Stone, IAEA, INDC(NDS)-0833, 2021). A site's number counts its element's sites in the structure's order.", "The gradients are those of the magnetic state, whose order, uneven filling of the orbitals or slight distortion can give a site a gradient or an asymmetry that the structure's symmetry forbids. Where it makes a site's atoms differ, the largest is given. An NQR line leaves out the hyperfine field of that order, which would split it.", "The remaining notes are on the crystal's structure and ground state.", "r²SCAN puts the magnetic metals Cr, Fe and Co too low in energy beside many of their compounds, so one that has been made can seem unstable, most of all where that element is among its competing phases.", "r²SCAN can give a metal moments that are too large, or that the real one lacks, and can choose the wrong order."], "caution": "Some of these results are doubtful; see the notes after them.", "structure": {"cell": {"a": 5.386, "c": 7.687}, "sites": [["Sc", "1a", 0, 0, 0], ["Fe", "1c", 0.5, 0.5, 0], ["Rh", "1b", 0, 0, 0.5], ["Rh", "1d", 0.5, 0.5, 0.5], ["Rh", "2e", 0, 0.5, 0.5], ["Rh", "2f", 0, 0.5, 0], ["Rh", "8r", 0.2529, 0.2529, 0.2542]], "relaxed_in": "r²SCAN", "starting_structure": "a calculated one from the Alexandria database"}, "values": {"sites": {"Sc": {"Vzz_1e21_V_per_m2": -0.2, "asymmetry": 0.0, "Vzz_axis": "along c", "isotope": "45Sc", "quadrupole_coupling_size_MHz": 1.08, "highest_NQR_line_MHz": 0.231}, "Fe": {"Vzz_1e21_V_per_m2": -0.46, "asymmetry": 0.0}, "Rh1": {"Vzz_1e21_V_per_m2": -1.4, "asymmetry": 0.0}, "Rh2": {"Vzz_1e21_V_per_m2": null}, "Rh3": {"Vzz_1e21_V_per_m2": null}, "Rh4": {"Vzz_1e21_V_per_m2": 3.93, "asymmetry": 0.32}, "Rh5": {"Vzz_1e21_V_per_m2": -0.78, "asymmetry": 0.98}}}, "ground_state": {"method": "r²SCAN", "program": "dft", "energy_above_hull_meV_per_atom": 45, "magnetic_order": "antiferromagnetic"}, "notes_on_the_results": {"notes": ["In 10²¹ V/m², Vzz comes out as +0.6 (asymmetry 0.00) at Rh2 and −1.12 (asymmetry 0.38) at Rh3. That isn't given as a value, since it changes much with the k-points.", "At Fe, Rh1, Rh4 and Rh5, a coarser mesh of k-points may change the gradient by up to a quarter, or by 0.04 × 10²¹ V/m² where it is small.", "Where the asymmetry is near 1, Vzz's sign and axis say little."]}, "run_times": {"this_property": ["r²SCAN single point with electric field gradients, 2 runs (32 atoms, spin-polarised): 60 s (250 k-points) and 76 s (128 k-points) on 16 vCPUs."]}}